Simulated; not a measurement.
{"formula": "Ga2O3", "space_group": "R-3c", "property": "a dopant's or impurity's charge states, levels and formation energy", "of": {"defect": "interstitial Au"}, "series": ["Guests between the atoms in Ga2O3 (R-3c)", "Au between the atoms in different crystals"], "results": {"r²SCAN": {"method": {"name": "r²SCAN supercell at one k-point, searched from several starting structures in PBEsol, corrected for its size, and set against HSE06's band edges, with the energies of the states that are stable or nearly so from a larger supercell of 190 atoms", "program": "VASP 6.6.1 for the supercells and the alignment of the band edges, and our DFT code for the host's permittivities, gap in HSE06 and competing phases, with our own scripts for the search, the relaxations and the size correction", "known_error": "As it's run here, against 10 measured levels of interstitials (all in Si or Ge), this method was 0.08 eV off on average, or 7% of the gap (18% at worst), where guessing mid-gap is 27% off. Any that it didn't find in the gap (2) count as at its edge. That passed our mark. As it's run here, against 33 measured levels of 4d and 5d metals on a site (21 in Si or Ge), this method was 0.18 eV off on average, or 14% of the gap (35% at worst), and mostly too high, where guessing mid-gap is 26% off. Any that it didn't find in the gap (5) count as at its edge. That passed our mark. The tests of the method as it's run here weren't blind: the calculation, and our rules for which values count, were refined after results on those cases had been seen, though nothing was fitted to them. Formation energies were checked only for 8 interstitial 3d metals in Si, and were 0.43 eV (16%) from measured ones on average, and mostly too low.", "formation_energies": "They are VASP's, all lowered by 0.30 eV, which is our DFT code's difference from it on single points at a charge of +3, each with its own elements. That is because VASP's PAW files here are lighter. At a charge of +5 the shifted energy still lies about 0.16 eV above our DFT code's. The codes' difference can change with the guest's valence and bonds, so at another charge most of that shift may not apply."}, "values": {"host_band_gap_in_HSE06_eV": 4.64, "stable_charges": [5, 4, 3, 2, 1, -1], "further_charges_may_be_stable": true, "transition_levels": [{"charges": "+5/+4", "above_valence_band_eV": 1.12, "below_conduction_band_eV": 3.51}, {"charges": "+4/+3", "above_valence_band_eV": 1.66, "below_conduction_band_eV": 2.98}, {"charges": "+3/+2", "above_valence_band_eV": 2.36, "below_conduction_band_eV": 2.27}, {"charges": "+2/+1", "above_valence_band_eV": 2.37, "below_conduction_band_eV": 2.27}, {"charges": "+1/-1", "above_valence_band_eV": 4.29, "below_conduction_band_eV": 0.35}], "formation_energy_with_fermi_level_at_valence_band_top_eV": {"+5": -2.87, "+4": -1.75, "+3": -0.09, "+2": 2.27, "+1": 4.64, "-1": 13.21}, "formation_energy_with_fermi_level_in_mid_gap_eV": 6.87, "growth_for_these_energies": {"favours_the_defect": "most", "chemical_potentials_from_elements_at_0_K_eV": {"Au": 0.0}, "in_equilibrium_with": ["elemental Au"]}, "unpaired_electrons": {"+5": 0, "+4": 1, "+3": null, "+2": 1, "+1": 0, "-1": 0}, "capture_of_a_carrier": {"charge_before": 2, "captures": "hole", "zero_phonon_line_eV": 2.36, "relaxation_energy_eV": 1.01, "mean_phonon_energy_meV": 52, "huang_rhys_factor": 19.3, "classical_barrier_to_nonradiative_capture_eV": 0.45, "emission_peak_if_radiative_eV": 1.35, "emission_width_at_300_K_eV": 0.62}}, "bader_charges": {"method": "Bader's partition of r²SCAN's density in our DFT code, on VASP's structures and spins, in units of e. They are usually much smaller than formal charges.", "by_the_cell's_charge": {"+5": {"guest": 1.73, "nearest_neighbours": [{"element": "O", "count": 6, "mean_charge": -1.09, "in_the_perfect_crystal": -1.34}]}, "+4": {"guest": 1.49, "nearest_neighbours": [{"element": "O", "count": 6, "mean_charge": -1.15, "in_the_perfect_crystal": -1.34}]}, "+3": {"guest": 1.24, "nearest_neighbours": [{"element": "O", "count": 6, "mean_charge": -1.21, "in_the_perfect_crystal": -1.34}]}, "+2": {"guest": 0.92, "nearest_neighbours": [{"element": "O", "count": 5, "mean_charge": -1.25, "in_the_perfect_crystal": -1.34}]}, "+1": {"guest": 0.34, "nearest_neighbours": [{"element": "Ga", "count": 3, "mean_charge": 1.95, "in_the_perfect_crystal": 2.01}, {"element": "O", "count": 5, "mean_charge": -1.26, "in_the_perfect_crystal": -1.34}]}, "−1": {"guest": -0.3, "nearest_neighbours": [{"element": "Ga", "count": 4, "mean_charge": 1.87, "in_the_perfect_crystal": 2.01}, {"element": "O", "count": 6, "mean_charge": -1.31, "in_the_perfect_crystal": -1.34}]}}}, "second_code": {"method": "Our DFT code repeated the stable states in r²SCAN as single points on VASP's structures and spins, with its own PAW files and its own energies of the elements. It then searched each for a lower electronic state, with the spin free and the atoms held. The structures, the band edges, any change in a larger supercell and any hydrogen-like estimate are taken from the first calculation, so those aren't checked.", "levels_above_valence_band": {"(+5/+4)": {"VASP_eV": 1.12, "dft_eV": 1.22, "difference_as_percent_of_the_gap": 2.1}, "(+4/+3)": {"VASP_eV": 1.66, "dft_eV": 1.72, "difference_as_percent_of_the_gap": 1.3}, "(+3/+2)": {"VASP_eV": 2.36, "dft_eV": 2.38, "difference_as_percent_of_the_gap": 0.5}, "(+2/+1)": {"VASP_eV": 2.37, "dft_eV": 2.46, "difference_as_percent_of_the_gap": 2.1}}, "formation_energy_from_the_elements_in_mid_gap": {"VASP_eV": 7.17, "dft_eV": 6.87, "difference_as_percent": -4.2}, "search_by_charge": {"+5": "It found no state more than 0.05 eV lower.", "+4": "It found no state more than 0.05 eV lower.", "+3": "It found no state more than 0.05 eV lower.", "+2": "It found no state more than 0.05 eV lower.", "+1": "It found no state more than 0.05 eV lower.", "−1": "It found no state more than 0.05 eV lower."}}, "g0w0": {"method": "Our DFT code ran G₀W₀ from r²SCAN, without spin–orbit coupling, on the host's own cell, with a k-mesh of 3×3×3, and on the defect's closed shells, with the supercell's 80 sites and one k-point. A closed shell's quasiparticle gives the level with the atoms held, and our own code corrects that for the cell's size, taking its charge as a point. VASP's energy of the relaxation that follows is added where an electron leaves, and subtracted where one arrives. A level that takes several electrons at once is the mean of its steps. These levels weren't converged in the cell's size or checked against measurements, and a d or f level can depend strongly on the functional from which G₀W₀ starts.", "host's_gap_eV": 5.32, "levels": {"(+5/+4)": {"r²SCAN's_level_as_percent_of_HSE06's_gap": 24, "no_value_in_G₀W₀": "A run gave no result."}, "(+2/+1)": {"r²SCAN's_level_as_percent_of_HSE06's_gap": 51, "G₀W₀'s_level_above_its_valence_band_eV": 2.4, "as_percent_of_its_gap": 45, "steps": [{"from_charge": 1, "to_charge": 2, "G₀W₀'s_level_with_the_atoms_held_eV": 0.98, "r²SCAN's_relaxation_energy_eV": 1.63, "change_in_a_larger_supercell_eV": -0.21, "doubt": "The guest has a host atom's site at a charge of +2 but not at +1, so this relaxation energy includes that rearrangement."}]}}}}, "HSE06": {"method": {"name": "HSE06 supercell at one k-point, with the atoms relaxed from where r²SCAN left them after a search in PBEsol, and corrected for its size, with r²SCAN's changes of energy in a larger supercell of 190 atoms", "program": "Our DFT code, after the semilocal runs in VASP 6.6.1, with our own scripts for the search, the relaxations and the size correction", "known_error": "As it's run here, against 9 measured levels of interstitials (all in Si or Ge), this method was 0.13 eV off on average, or 12% of the gap (28% at worst), where guessing mid-gap is 26% off. Any that it didn't find in the gap (2) count as at its edge. That missed our pass mark, since it lacked over a fifth of the levels. It gave no value for 1 more. As it's run here, against 33 measured levels of 4d and 5d metals on a site (21 in Si or Ge), this method was 0.12 eV off on average, or 10% of the gap (32% at worst), and mostly too high, where guessing mid-gap is 26% off. Any that it didn't find in the gap (6) count as at its edge. That passed our mark. The tests of the method as it's run here weren't blind: the calculation, and our rules for which values count, were refined after results on those cases had been seen, though nothing was fitted to them."}, "values": {"host_band_gap_eV": 4.64, "stable_charges": null, "transition_levels": [{"charges": "+5/+4", "above_valence_band_eV": 1.08, "below_conduction_band_eV": 3.55}, {"charges": "+4/+3", "above_valence_band_eV": 1.42, "below_conduction_band_eV": 3.22}, {"charges": "+3/+2", "above_valence_band_eV": 2.3, "below_conduction_band_eV": 2.34}, {"charges": "+2/+1", "above_valence_band_eV": 2.5, "below_conduction_band_eV": 2.13}, {"charges": "+1/-1", "above_valence_band_eV": null, "below_conduction_band_eV": null}], "capture_of_a_carrier": {"charge_before": 3, "captures": "electron", "zero_phonon_line_eV": 2.34, "relaxation_energy_eV": 1.59, "mean_phonon_energy_meV": 73, "huang_rhys_factor": 21.9, "classical_barrier_to_nonradiative_capture_eV": 0.09, "emission_peak_if_radiative_eV": null, "emission_width_at_300_K_eV": null}}}, "DD-RSH-CAM": {"method": {"name": "DD-RSH-CAM supercell at one k-point, with the atoms relaxed from where r²SCAN left them after a search in PBEsol, and also from where the other hybrid did, and corrected for its size, with r²SCAN's changes of energy in a larger supercell of 190 atoms", "program": "Our DFT code, after the semilocal runs in VASP 6.6.1, with our own scripts for the search, the relaxations and the size correction", "known_error": "As it's run here, against 9 measured levels of interstitials (all in Si or Ge), this method was 0.23 eV off on average, or 20% of the gap (54% at worst), and mostly too high, where guessing mid-gap is 26% off. Any that it didn't find in the gap (2) count as at its edge. That missed our pass mark, since it lacked over a fifth of the levels. It gave no value for 1 more. As it's run here, against 31 measured levels of 4d and 5d metals on a site (21 in Si or Ge), this method was 0.17 eV off on average, or 13% of the gap (32% at worst), and mostly too high, where guessing mid-gap is 25% off. Any that it didn't find in the gap (6) count as at its edge. That passed our mark. It gave no value for 2 more. The tests of the method as it's run here weren't blind: the calculation, and our rules for which values count, were refined after results on those cases had been seen, though nothing was fitted to them."}, "values": {"host_band_gap_eV": 5.89, "stable_charges": null, "transition_levels": [{"charges": "+5/+4", "above_valence_band_eV": 1.8, "below_conduction_band_eV": 4.09}, {"charges": "+4/+3", "above_valence_band_eV": 2.04, "below_conduction_band_eV": 3.85}, {"charges": "+3/+2", "above_valence_band_eV": 2.94, "below_conduction_band_eV": 2.96}, {"charges": "+2/+1", "above_valence_band_eV": 3.55, "below_conduction_band_eV": 2.34}, {"charges": "+1/-1", "above_valence_band_eV": null, "below_conduction_band_eV": null}], "capture_of_a_carrier": {"charge_before": 3, "captures": "electron", "zero_phonon_line_eV": 2.96, "relaxation_energy_eV": 1.41, "mean_phonon_energy_meV": 69, "huang_rhys_factor": 20.4, "classical_barrier_to_nonradiative_capture_eV": 0.43, "emission_peak_if_radiative_eV": 1.55, "emission_width_at_300_K_eV": 0.79}}}}, "agreement": "This defect has no settled list of stable charges in HSE06 or DD-RSH-CAM, so the functionals aren't compared on those, or on whether it has donor or acceptor levels. Of the levels that can be compared, (+2/+1) differs most: r²SCAN, HSE06 and DD-RSH-CAM put it 51%, 54% and 60% of the way up their gaps, and differ by 9% of the gap. Levels that aren't settled in HSE06 and DD-RSH-CAM are left out of this comparison, and may differ more. These results aren't independent: the hybrids start from r²SCAN's structures and spins, or from each other's, and try no other charge, and r²SCAN takes HSE06's band edges. At a charge of +3 their spins differ, with a net moment of 2 μB in r²SCAN, 0 μB in HSE06 and 2 μB in DD-RSH-CAM.", "formation_energy_from_the_elements_in_mid_gap": {"about": "The guest comes from its element at 0 K, and any atom that it replaces returns to its own, so no compound limits their chemical potentials. The Fermi level is in the middle of HSE06's gap, and each method has its own lowest charge there. The elements have r²SCAN's structures and magnetic orders in each method, but for weak moments and moves worth under 0.05 eV, and any change that r²SCAN found in a larger supercell is added in each. Unless it's noted otherwise, the r²SCAN and rev-vdW-DF2 values are VASP's, shifted by our DFT code's difference from it on single points in r²SCAN. The HSE06 value comes from the same code and supercells as its levels, with no dispersion forces. The rev-vdW-DF2 value comes from single points in VASP on r²SCAN's structures and spins, at each charge within 0.5 eV of the lowest in r²SCAN. HSE06's and rev-vdW-DF2's formation energies haven't been checked against measurements. The charge in mid-gap is +3 in r²SCAN, +1 in rev-vdW-DF2. The shift of VASP's values is 0.30 eV downwards.", "r²SCAN": {"program": "VASP, shifted towards our DFT code", "charge": 3, "energy_eV": 6.87}, "HSE06": {"no_value": "It isn't settled in this method."}, "rev-vdW-DF2": {"program": "VASP, shifted towards our DFT code", "charge": 1, "energy_eV": 6.8}, "agreement": {"on_the_sign": "they agree", "spread_eV": 0.07, "spread_as_percent_of_the_mean_size": 1}}, "explaining_quantities": {"about": "These are for the first supercell, and the charges that came out stable, except those whose energy is only an estimate. Each functional relaxes from the last one's structure, and stops once it's predicted to gain under 8 meV more (16 in r²SCAN, after its first step), so distances may be a few hundredths of an Å off its own minimum, or still the last one's. One k-point can split bonds that should be equal, by as much as 6% for a soft centre in a narrow gap, and so a splitting of that size doesn't show a real distortion. A guest's move off its site may be false too. Orbitals are Kohn–Sham ones at the supercell's one k-point, which misses the band edges, and count from that functional's own valence-band top with no correction for the cell's charge, so they aren't transition levels. The nearest atoms needn't all be bonded.", "host_band_edges_on_r²SCAN's_structure_with_the_mean_potentials_aligned": {"r²SCAN": {"valence_band_top_eV": 0.0, "conduction_band_bottom_eV": 3.54}, "HSE06": {"valence_band_top_eV": -0.8, "conduction_band_bottom_eV": 3.83}}, "host_static_permittivity_in_r²SCAN_principal_values": [12.3, 12.3, 18.1], "r²SCAN": {"moments_and_shares": "within VASP's atomic spheres", "by_charge": {"+5": {"nearest_atoms_Å": {"O": [1.99, 1.99, 2.0, 2.01, 2.02, 2.03]}, "largest_move_of_a_host_atom_Å": 2.96, "the_cell's_moment_μB": 0, "highest_filled_orbital": {"eV": -0.23, "percent_on_the_guest": 0}, "lowest_empty_orbital": {"eV": 1.76, "percent_on_the_guest": 42}}, "+4": {"nearest_atoms_Å": {"O": [1.99, 2.02, 2.03, 2.04, 2.13, 2.27]}, "largest_move_of_a_host_atom_Å": 2.94, "the_cell's_moment_μB": 1, "moment_on_the_guest_μB": 0.39, "highest_filled_orbital": {"eV": 0.93, "percent_on_the_guest": 39}, "lowest_empty_orbital": {"eV": 1.96, "percent_on_the_guest": 44}}, "+3": {"is_settled": false, "nearest_atoms_Å": {"O": [2.08, 2.09, 2.13, 2.17, 2.2, 2.28]}, "largest_move_of_a_host_atom_Å": 2.93, "the_cell's_moment_μB": 2, "moment_on_the_guest_μB": 0.91, "highest_filled_orbital": {"eV": 1.42, "percent_on_the_guest": 44}, "lowest_empty_orbital": {"eV": 2.45, "percent_on_the_guest": 52}}, "+2": {"nearest_atoms_Å": {"O": [2.07, 2.1, 2.17, 2.3, 2.32, 2.57]}, "largest_move_of_a_host_atom_Å": 2.89, "the_cell's_moment_μB": 1, "moment_on_the_guest_μB": 0.55, "highest_filled_orbital": {"eV": 1.98, "percent_on_the_guest": 54}, "lowest_empty_orbital": {"eV": 2.91, "percent_on_the_guest": 60}}, "+1": {"nearest_atoms_Å": {"O": [2.12, 2.16, 2.2, 2.5, 2.53, 2.65], "Ga": [2.32, 2.46, 2.55, 2.63]}, "largest_move_of_a_host_atom_Å": 0.57, "the_cell's_moment_μB": 0, "highest_filled_orbital": {"eV": 1.24, "percent_on_the_guest": 47}, "lowest_empty_orbital": {"eV": 3.97, "percent_on_the_guest": 16}}, "-1": {"nearest_atoms_Å": {"Ga": [2.31, 2.38, 2.41, 2.43], "O": [2.32, 2.4, 2.44, 2.47, 2.63, 2.82, 2.84]}, "largest_move_of_a_host_atom_Å": 1.2, "the_cell's_moment_μB": 0, "highest_filled_orbital": {"eV": 2.81, "percent_on_the_guest": 23}, "lowest_empty_orbital": {"eV": 4.87, "percent_on_the_guest": 4}}}}, "HSE06": {"moments_and_shares": "Hirshfeld's and Voronoi's, in our DFT code", "by_charge": {"+5": {"is_settled": false, "nearest_atoms_Å": {"O": [1.97, 1.97, 1.98, 1.99, 2.0, 2.0]}, "largest_move_of_a_host_atom_Å": 2.96, "the_cell's_moment_μB": 0, "highest_filled_orbital": {"eV": -0.24, "percent_on_the_guest": 0}, "lowest_empty_orbital": {"eV": 3.19, "percent_on_the_guest": 38}}, "+4": {"is_settled": false, "nearest_atoms_Å": {"O": [1.97, 2.0, 2.0, 2.01, 2.13, 2.24]}, "largest_move_of_a_host_atom_Å": 2.95, "the_cell's_moment_μB": 1, "moment_on_the_guest_μB": 0.4, "highest_filled_orbital": {"eV": 1.01, "percent_on_the_guest": 32}, "lowest_empty_orbital": {"eV": 3.23, "percent_on_the_guest": 40}}, "+3": {"is_settled": false, "nearest_atoms_Å": {"O": [1.97, 2.0, 2.02, 2.05, 2.29, 2.46]}, "largest_move_of_a_host_atom_Å": 2.92, "the_cell's_moment_μB": 0, "highest_filled_orbital": {"eV": 1.54, "percent_on_the_guest": 34}, "lowest_empty_orbital": {"eV": 4.17, "percent_on_the_guest": 46}}, "+2": {"is_settled": false, "nearest_atoms_Å": {"O": [2.06, 2.1, 2.17, 2.28, 2.31, 2.56]}, "largest_move_of_a_host_atom_Å": 2.89, "the_cell's_moment_μB": 1, "moment_on_the_guest_μB": 0.58, "highest_filled_orbital": {"eV": 1.97, "percent_on_the_guest": 45}, "lowest_empty_orbital": {"eV": 4.34, "percent_on_the_guest": 56}}, "+1": {"is_settled": false, "nearest_atoms_Å": {"O": [2.1, 2.14, 2.19, 2.53, 2.54, 2.61], "Ga": [2.27, 2.53, 2.6]}, "largest_move_of_a_host_atom_Å": 0.49, "the_cell's_moment_μB": 0, "highest_filled_orbital": {"eV": 1.3, "percent_on_the_guest": 40}, "lowest_empty_orbital": {"eV": 5.26, "percent_on_the_guest": 12}}, "-1": {"is_settled": false, "nearest_atoms_Å": {"O": [2.29, 2.39, 2.45, 2.47, 2.63, 2.81], "Ga": [2.32, 2.37, 2.42, 2.45]}, "largest_move_of_a_host_atom_Å": 1.24, "the_cell's_moment_μB": 0, "highest_filled_orbital": {"eV": 3.2, "percent_on_the_guest": 21}, "lowest_empty_orbital": {"eV": 5.96, "percent_on_the_guest": 3}}}}, "DD-RSH-CAM": {"moments_and_shares": "Hirshfeld's and Voronoi's, in our DFT code", "by_charge": {"+5": {"is_settled": false, "nearest_atoms_Å": {"O": [1.95, 1.96, 1.97, 1.97, 1.98, 1.99]}, "largest_move_of_a_host_atom_Å": 2.95, "the_cell's_moment_μB": 0, "highest_filled_orbital": {"eV": -0.26, "percent_on_the_guest": 0}, "lowest_empty_orbital": {"eV": 4.74, "percent_on_the_guest": 38}}, "+4": {"is_settled": false, "nearest_atoms_Å": {"O": [1.98, 1.99, 2.01, 2.01, 2.13, 2.26]}, "largest_move_of_a_host_atom_Å": 2.95, "the_cell's_moment_μB": 1, "moment_on_the_guest_μB": 0.39, "highest_filled_orbital": {"eV": 0.78, "percent_on_the_guest": 30}, "lowest_empty_orbital": {"eV": 4.59, "percent_on_the_guest": 39}}, "+3": {"is_settled": false, "nearest_atoms_Å": {"O": [2.07, 2.09, 2.13, 2.14, 2.17, 2.24]}, "largest_move_of_a_host_atom_Å": 2.94, "the_cell's_moment_μB": 2, "moment_on_the_guest_μB": 0.98, "highest_filled_orbital": {"eV": 1.21, "percent_on_the_guest": 33}, "lowest_empty_orbital": {"eV": 5.35, "percent_on_the_guest": 49}}, "+2": {"is_settled": false, "nearest_atoms_Å": {"O": [2.06, 2.1, 2.19, 2.27, 2.31, 2.53]}, "largest_move_of_a_host_atom_Å": 2.91, "the_cell's_moment_μB": 1, "moment_on_the_guest_μB": 0.6, "highest_filled_orbital": {"eV": 1.91, "percent_on_the_guest": 42}, "lowest_empty_orbital": {"eV": 5.89, "percent_on_the_guest": 58}}, "+1": {"is_settled": false, "nearest_atoms_Å": {"O": [2.07, 2.12, 2.2, 2.52, 2.56, 2.57], "Ga": [2.26, 2.58]}, "largest_move_of_a_host_atom_Å": 0.56, "the_cell's_moment_μB": 0, "highest_filled_orbital": {"eV": 1.45, "percent_on_the_guest": 39}, "lowest_empty_orbital": {"eV": 6.75, "percent_on_the_guest": 9}}, "-1": {"is_settled": false, "nearest_atoms_Å": {"O": [2.28, 2.37, 2.45, 2.48, 2.62, 2.82], "Ga": [2.31, 2.38, 2.44, 2.48]}, "largest_move_of_a_host_atom_Å": 1.27, "the_cell's_moment_μB": 0, "highest_filled_orbital": {"eV": 3.6, "percent_on_the_guest": 22}, "lowest_empty_orbital": {"eV": 7.3, "percent_on_the_guest": 3}}}}}, "structure": {"host": {"relaxed_in": "r²SCAN", "relaxed_by": "our DFT code", "cell": {"a": 4.986, "c": 13.444}, "sites": [["Ga", "12c", 0, 0, 0.1446], ["O", "18e", 0.3036, 0, 0.25]], "starting_structure": "a measured one from the Crystallography Open Database"}, "defect_in_r²SCAN": {"supercell_vectors_Å": [[-4.986, -8.635, 0.0], [-9.971, 0.0, 0.0], [-4.986, -2.878, -8.962]], "the_16_nearest_atoms_from_the_guest_by_charge_Å": {"+5": [["O", 0.8, 1.58, 0.91], ["O", -1.75, -0.15, 0.95], ["O", -0.7, 1.33, -1.31], ["O", 0.86, -1.53, 0.97], ["O", 1.54, -0.06, -1.3], ["O", -0.78, -1.43, -1.21], ["Ga", 0.03, 0.03, -2.93], ["Ga", 0.01, -2.96, -0.15], ["Ga", 0.03, 2.96, -0.44], ["Ga", -2.62, -1.44, -0.45], ["Ga", 2.64, -1.46, -0.46], ["O", -1.46, 2.84, 0.97], ["O", 3.24, -0.17, 0.96], ["Ga", -2.47, 1.47, 1.8], ["O", -1.59, -2.85, 0.98], ["Ga", 2.53, 1.42, 1.79]], "+4": [["O", -1.78, -0.17, 0.89], ["O", 0.87, -1.58, 0.92], ["O", -0.72, 1.33, -1.36], ["O", 1.54, -0.06, -1.34], ["O", 0.85, 1.74, 0.91], ["O", -0.82, -1.57, -1.42], ["Ga", 0.01, -0.01, -2.89], ["Ga", 0.0, -2.94, -0.24], ["Ga", 0.03, 2.94, -0.5], ["Ga", -2.59, -1.46, -0.56], ["Ga", 2.62, -1.47, -0.53], ["O", -1.47, 2.84, 0.9], ["Ga", -2.48, 1.46, 1.73], ["O", 3.24, -0.17, 0.89], ["Ga", 2.53, 1.43, 1.72], ["O", -1.59, -2.84, 0.89]], "+3, not settled": [["O", 0.85, -1.71, -0.82], ["O", -1.9, 0.24, -0.84], ["O", 0.92, 1.7, -0.88], ["O", -0.73, -1.35, 1.53], ["O", 1.58, 0.1, 1.52], ["O", -0.8, 1.56, 1.46], ["Ga", 0.02, 0.03, 2.89], ["Ga", 0.02, -2.88, 0.62], ["Ga", 0.0, 2.96, 0.31], ["Ga", -2.59, 1.47, 0.62], ["Ga", 2.59, 1.48, 0.64], ["O", -1.48, -2.79, -0.8], ["Ga", -2.5, -1.41, -1.64], ["Ga", 2.52, -1.4, -1.63], ["O", 3.22, 0.2, -0.79], ["O", -1.59, 2.89, -0.81]], "+2": [["O", -1.95, 0.27, -0.61], ["O", 0.93, 1.77, -0.67], ["O", 0.93, -1.87, -0.6], ["O", -0.76, -1.32, 1.73], ["O", 1.57, 0.11, 1.71], ["O", -0.83, 1.64, 1.8], ["Ga", 0.01, -2.83, 0.84], ["Ga", -0.02, 2.93, 0.56], ["Ga", 0.0, 0.08, 2.98], ["Ga", -2.57, 1.47, 0.88], ["Ga", 2.57, 1.48, 0.87], ["Ga", -2.5, -1.39, -1.41], ["Ga", 2.52, -1.4, -1.39], ["O", -1.5, -2.79, -0.58], ["O", 1.69, -0.06, -2.75], ["O", -0.99, -1.37, -2.8]], "+1": [["O", 1.4, 1.16, 1.1], ["O", -0.83, 1.01, -1.72], ["O", -1.65, -0.67, 1.28], ["Ga", 0.26, -0.74, 2.18], ["Ga", 0.24, -0.62, -2.36], ["O", 2.02, -0.66, -1.31], ["O", -0.73, -2.04, -1.3], ["Ga", 0.29, 2.53, 0.21], ["Ga", -2.39, 0.96, -0.53], ["O", 1.05, -2.19, 1.07], ["O", -1.47, 2.16, 0.92], ["Ga", 2.79, 0.92, -0.41], ["Ga", -2.31, -2.06, 0.18], ["O", 1.69, 2.3, -1.24], ["O", -3.01, -0.7, -1.23], ["O", -0.51, 0.71, 3.27]], "-1": [["Ga", 0.44, -0.64, -2.18], ["O", -1.41, -0.79, 1.66], ["Ga", -2.15, 0.93, -0.45], ["O", 1.66, 0.96, 1.44], ["Ga", 0.57, -0.63, 2.25], ["Ga", 0.5, 2.33, 0.48], ["O", -0.95, 0.98, -2.03], ["O", -0.54, -2.15, -1.09], ["O", 2.3, -0.74, -1.05], ["O", 1.28, -2.18, 1.25], ["O", -1.29, 2.2, 1.25], ["Ga", -2.07, -2.08, 0.42], ["O", -2.82, -0.8, -1.02], ["Ga", 2.99, 0.84, -0.14], ["O", 1.95, 2.23, -1.01], ["Ga", -1.99, 0.83, 2.57]]}}}, "notes": {"on all the methods": ["Charges from +5 to −1 were calculated, in a supercell of 80 atoms whose images lie 10.0 Å apart. There, at one mean-value k-point, away from Γ, VASP relaxed 192 defect structures with PBEsol, and then, with r²SCAN, the best at each charge that the defect held. A relaxation stops, often at its first step in the second functional, once it is predicted to gain under 4 meV more in the first or 8 meV in the second (16 after its first step), and that gain is counted. One that runs out of steps may have up to 50 meV left. The size correction (after Kumagai and Oba) uses a static permittivity of 12.3 to 18.1 by axis. Of the structures in PBEsol, 144 began from random places, at charges of +5, +4, +3, +2, +1, 0 and −1, and one of these came to no usable end. An earlier best structure at each such charge was also relaxed further in PBEsol, towards a tolerance of 0.2 meV. Where PBEsol left other forms near the best there, the lowest few were relaxed in r²SCAN too. Last, five in PBEsol began from the best structure of a nearby charge. That stage, with its finds carried to nearby charges, lowered the first supercell's own state by 0.92 eV at +5, 0.83 eV at +4, 0.50 eV at +3 and 0.26 eV at +2.", "No charge more positive than +5 was calculated, though it may reach one, so a level may be missing, and the formation energy too high.", "Only its likeliest places and some random ones were calculated, so a lower one may have been missed.", "A guest that takes a host atom's site, and leaves that atom between the others, can count as this defect too, but the search often misses such forms. The values aren't compared with those of the two as separate defects, which may cost less.", "At a charge of +5, +4, +3 and +2 it has in effect taken one Ga's site in the first supercell, so the atom without a site is the host's.", "Only the nearest neighbours are listed, so longer bonds may be left out.", "Every value leaves out spin–orbit coupling, which in r²SCAN hardly changes the host's gap. It is strong in the 5d shell of Au, so any level or spin that involves that shell is less sure.", "The host was relaxed with its symmetry kept. On a coarser k-mesh that both codes took, VASP's gap with the supercell's PAW files differs from our DFT code's in HSE06 by −0.019 eV (−0.4%), and in DD-RSH-CAM by −0.041 eV (−0.7%). The conduction-band bottom is set by our DFT code's gap, so depths below it from VASP's cells would change by as much against VASP's own.", "DD-RSH-CAM's share of exact exchange comes from the electronic permittivity in r²SCAN, and wasn't made self-consistent. Fitted to the screening in the random-phase approximation on r²SCAN's bands, its inverse range is 1.53 Å⁻¹.", "The search can still miss a lower structure. In 91 settled defects of a random sample, twelve further random starting structures at each charge that they held lowered the least energy at some Fermi level by over 0.1 eV in 11, in r²SCAN's first supercell. The median of those falls was 0.4 eV (17% of the gap), and the largest 1.9 eV. Counting unstable charges too, 27 of 424 states fell by over 0.1 eV. This record's search had one more round than was tested there, and how often that still misses a structure wasn't measured.", "At a charge of +2, the search's last stage replaced its earlier state, for a gain of under 0.5 eV. That earlier state could still be the lower in a larger supercell or a hybrid.", "To scale any error here, 0.1 eV is 2.2% of this crystal's gap in HSE06. The tests and other runs of ours that the methods' notes cite mostly used earlier builds of the programs."], "on r²SCAN": ["Aligned by the mean electrostatic potential, HSE06's valence-band top lies 0.80 eV below r²SCAN's, and its conduction-band bottom 0.29 eV above r²SCAN's, whose gap is 3.54 eV with the supercell's settings. Unless it is said below, a deep level stays put while those edges move, so its depth changes by that edge's shift.", "With r²SCAN, VASP also relaxed the states that are stable or nearly so in a larger supercell, of 190 atoms whose images lie 13.3 Å apart, and corrected them likewise. That changed their energies by −0.33 eV at +5, −0.12 eV at +4, −0.03 eV at +3, +0.04 eV at +2, −0.17 eV at +1 and −0.26 eV at −1. The results include those changes, while the structures and the relaxation that follows a capture are the first cell's. Any other charge takes the change of the nearest one that was repeated. Counting from the valence-band top, the first cell alone gave (+5/+4) at 0.91 eV; (+4/+3) at 1.57 eV; (+3/+2) at 2.30 eV; (+2/+1) at 2.58 eV; (+1/−1) unsettled at 4.33 eV. A still larger cell might move (+5/+4) and (+2/+1) by up to as much again, either way.", "The level (+1/−1) is where those two charges cross, but the charge 0 may be stable between them, since the search for a trapped electron found, as its lowest, one that has at most a quarter of its orbital on any one atom, and whose depth this method can't give. Such a carrier can still be a small polaron that one atom shares with its neighbours. By r²SCAN or r²SCAN+rVV10, with the self-interaction taken out, most that we examined had over two thirds of their orbital on seven atoms. The charge of −1 may not be stable at all, since the state at a charge of 0 may lie lower.", "At a charge of +3, with two unpaired electrons and 46% of the atoms' spin on one Au, it has 6 O at 2.08 to 2.28 Å, and one Ga atom has moved 2.9 Å away from it. At a charge of +2, with one unpaired electron and 54% of the atoms' spin on one Au, it has 5 O at 2.07 to 2.32 Å, and one Ga atom has moved 2.9 Å away from it. At a charge of +4, with one unpaired electron and 65% of the atoms' spin on one Au and one O, it has 6 O at 1.99 to 2.27 Å, and one Ga atom has moved 2.9 Å away from it. At a charge of +1, it has 5 O at 2.12 to 2.53 Å and 3 Ga at 2.32 to 2.55 Å. At a charge of +5, it has 6 O at 1.99 to 2.03 Å, and one Ga atom has moved 3.0 Å away from it.", "At a charge of +2 the defect can capture a hole from the valence-band top, which frees 2.36 eV. The atoms then move, by 3.7 amu^½ Å in mass-weighted distance, and give 1.01 eV to phonons, so the emission peaks at 1.35 eV. Of that relaxation, 0.29 eV is the correction for the cell's size, mostly for the ions' polarisation beyond it. The motion and its forces are only those within the cell. By the forces that set off that motion, the phonons' mean energy is 52 meV, and so the Huang–Rhys factor is 19. That makes the band 0.54 eV wide at half its height in the cold, and 0.62 eV at 300 K. The two states' parabolas cross 0.45 eV up, which is the classical barrier to capture without light. Any error in HSE06's gap passes into these energies. Stiff modes rule the phonons' mean energy, so the Huang–Rhys factor is a lower bound. This isn't the light of a transition within Au's own d or f shells, which wasn't calculated. The hole is taken from its band's edge, though by this method it first traps itself in this crystal, by 0.56 eV, which would lower the zero-phonon line by as much. In our tests of an earlier version of this method in GaN, emission peaks were 0.15 to 0.9 eV too low, or 4 to 26% of its gap.", "Where Au has a partly filled d or f shell, its levels are less sure, since r²SCAN misplaces such a shell. The spin isn't settled, since in the first supercell, with no unpaired electrons the charge of +3 lies only about 0.01 eV higher than with two. At a charge of +5 the correction for the cell's size is 5.0 eV. It takes the charge as a point, and hasn't been tested here at so high a charge, so what rests on that state is less sure than usual.", "These further numbers aren't settled. A state at a charge of 0 isn't counted, since a carrier might trap itself more deeply. If it is counted, then by r²SCAN's own states, at +5, +4, +3, +2, +1, 0 and −1, the metastable (+1/0) lies 0.32 eV below the conduction-band bottom. At a charge of 0 the search for a trapped electron found one that is bound by 0.61 eV, but only 22% of it lies on its leading atom. The distortion that traps the electron costs 0.91 eV, so that its light would peak at 3.11 eV.", "With the Fermi level less than 0.57 eV above the valence-band top its energy is below zero, so it would form until it had pushed the Fermi level back.", "The size correction reaches 5.0 eV in the first supercell, so the energy at a charge of +5, +4 and +3 is less sure. The charge +2 is stable by only 0.01 eV, which is within this method's error, so it may not be stable at all. Its structure at a charge of −1 isn't described here, and may differ by bonds that are broken or made. HSE06 often makes so wide a gap too narrow, by a few tenths of an eV or, in the widest, by over 2 eV, so levels may lie further from one edge or both than is given, and one just inside the true gap may be missed. The edges' error also passes into the formation energies of charged states, and of those with a shallow or localised carrier.", "The chemical potentials rest on energies at 0 K in r²SCAN, by our DFT code, of the elements, the host and any competing phases, each relaxed within its symmetry and searched for lower magnetic states in small cells. Those phases were picked from lists of known and predicted crystals by earlier calculations and learned potentials' estimates, so one may have been missed. Unmeasured cells that seem to be only the host with a little of the guest weren't counted."], "on HSE06": ["Our DFT code then relaxed the perfect cell and eight of the defect's structures in HSE06, on the same lattice. The perfect cell's atoms hardly moved. The valence-band top and the gap of 4.64 eV are HSE06's by our DFT code for the crystal's own cell, whose atoms were relaxed likewise, but on a k-mesh and with its symmetry kept. That hardly changed the gap.", "At each structure's end our DFT code searched for a lower electronic state, with the net spin free. The atoms were held in that search, so it can miss a state that is lower only once they have moved. For the states that count it found none more than 0.03 eV lower.", "With r²SCAN, VASP also relaxed the states that are stable or nearly so in a larger supercell, of 190 atoms whose images lie 13.3 Å apart, and corrected them likewise. That changed their energies by −0.33 eV at +5, −0.12 eV at +4, −0.03 eV at +3, +0.04 eV at +2, −0.17 eV at +1 and −0.26 eV at −1. HSE06 wasn't run in that cell, and its energies at those charges are given the same changes. A still larger cell might move a level by up to as much again, either way. Any other charge takes the change of the nearest one that was repeated.", "As the Fermi level rises through the gap, the defect's charge seems to go from +5 to +4, then +3, then +2, then +1, then −1. (+5/+4) lies 1.08 eV above the valence-band top and 3.55 eV below the conduction-band bottom. (+4/+3) lies 1.42 eV above the valence-band top and 3.22 eV below the conduction-band bottom. (+3/+2) lies 2.30 eV above the valence-band top and 2.34 eV below the conduction-band bottom. (+2/+1) lies 2.50 eV above the valence-band top and 2.13 eV below the conduction-band bottom. (+1/−1) isn't settled: at a charge of 0, the search for a trapped electron found, as its lowest, one that has at most a quarter of its orbital on any one atom, and whose depth this method can't give. Such a carrier can still be a small polaron that one atom shares with its neighbours. By r²SCAN or r²SCAN+rVV10, with the self-interaction taken out, most that we examined had over two thirds of their orbital on seven atoms. Whatever that state's energy, the charges +1 and −1 cross 4.44 eV above the valence-band top and 0.20 eV below the conduction-band bottom, so the donor level is at least that deep. The charge of −1 may not be stable at all, since the state at a charge of 0 may lie lower.", "Counting from the valence-band top, the study from r²SCAN's energies, in the same gap, has (+5/+4) at 1.12 eV; (+4/+3) at 1.66 eV; (+3/+2) at 2.36 eV; (+2/+1) at 2.37 eV; (+1/−1) unsettled at 4.29 eV.", "At a charge of +3, it has 5 O at 1.97 to 2.29 Å, and one Ga atom has moved 2.9 Å away from it. At a charge of +4, with one unpaired electron and 66% of the atoms' spin on one Au and one O, it has 6 O at 1.97 to 2.24 Å, and one Ga atom has moved 3.0 Å away from it. At a charge of +2, with one unpaired electron and 56% of the atoms' spin on one Au, it has 5 O at 2.06 to 2.31 Å, and one Ga atom has moved 2.9 Å away from it. At a charge of +5, it has 6 O at 1.97 to 2.00 Å, and one Ga atom has moved 3.0 Å away from it. At a charge of +1, it has 5 O at 2.10 to 2.54 Å and 2 Ga at 2.27 to 2.53 Å.", "The defect's own relaxation in HSE06 gained 0.07 eV at +5, 0.05 eV at +4, 0.04 eV at +3, 0.02 eV at +2, 0.08 eV at +1 and 0.05 eV at −1.", "At a charge of +3 the defect can capture an electron from the conduction-band bottom, which frees 2.34 eV. The atoms then move, by 4.0 amu^½ Å in mass-weighted distance, and give 1.59 eV to phonons, so the emission peaks at 0.75 eV. Of that relaxation, 0.43 eV is the correction for the cell's size, mostly for the ions' polarisation beyond it. The motion and its forces are only those within the cell. By the forces that set off that motion, the phonons' mean energy is 73 meV, and so the Huang–Rhys factor is 22. That makes the band 0.80 eV wide at half its height in the cold, and 0.85 eV at 300 K. The two states' parabolas cross 0.09 eV up, which is the classical barrier to capture without light. Any error in HSE06's gap passes into these energies. Stiff modes rule the phonons' mean energy, so the Huang–Rhys factor is a lower bound. This isn't the light of a transition within Au's own d or f shells, which wasn't calculated. By these energies so much of what the capture frees goes to phonons that it would hardly give light, so its peak and width are only for information. This hybrid's light, as it's calculated here, wasn't checked against measurement.", "Where Au has a partly filled d or f shell, its levels are less sure, since its starting structures and spins come from semilocal functionals, and a hybrid too can misplace such a shell. At a charge of +5 the correction for the cell's size is 3.1 eV. It takes the charge as a point, and hasn't been tested here at so high a charge, so what rests on that state is less sure than usual.", "These further numbers aren't settled. A state at a charge of 0 isn't counted, since a carrier is held only weakly or loosely, and a distortion that wasn't calculated might trap it. If it is counted, then by HSE06's own states, at +5, +4, +3, +2, +1, 0 and −1, the metastable (+1/0) lies 0.05 eV below the conduction-band bottom, and the uncounted state at a charge of 0 misses being stable by 0.15 eV.", "The charge +2 is stable by only 0.10 eV, which is within this method's error, so it may not be stable at all. HSE06 often makes so wide a gap too narrow, by a few tenths of an eV or, in the widest, by over 2 eV, so levels may lie further from one edge or both than is given, and one just inside the true gap may be missed."], "on DD-RSH-CAM": ["Our DFT code then relaxed the perfect cell and nine of the defect's structures in DD-RSH-CAM, on the same lattice. The perfect cell's atoms moved by up to 0.01 Å, which gained 0.00 eV, and the defect's structures were given the same moves beforehand. The valence-band top and the gap of 5.89 eV are DD-RSH-CAM's by our DFT code for the crystal's own cell, whose atoms were relaxed likewise, but on a k-mesh and with its symmetry kept. That hardly changed the gap. DD-RSH-CAM's share of exact exchange falls from 100% at short range to 25% at long range, which is the inverse of the crystal's electronic permittivity, and is half way between at 0.3 Å.", "At each structure's end our DFT code searched for a lower electronic state, with the net spin free. The atoms were held in that search, so it can miss a state that is lower only once they have moved. For the states that count it found none more than 0.03 eV lower.", "At a charge of +3 the defect was also relaxed from the structure and spin that it has in HSE06, which gave no clearly lower state that it holds tightly.", "With r²SCAN, VASP also relaxed the states that are stable or nearly so in a larger supercell, of 190 atoms whose images lie 13.3 Å apart, and corrected them likewise. That changed their energies by −0.33 eV at +5, −0.12 eV at +4, −0.03 eV at +3, +0.04 eV at +2, −0.17 eV at +1 and −0.26 eV at −1. DD-RSH-CAM wasn't run in that cell, and its energies at those charges are given the same changes. A still larger cell might move a level by up to as much again, either way. Any other charge takes the change of the nearest one that was repeated.", "As the Fermi level rises through the gap, the defect's charge seems to go from +5 to +4, then +3, then +2, then +1, then −1. (+5/+4) lies 1.80 eV above the valence-band top and 4.09 eV below the conduction-band bottom. (+4/+3) lies 2.04 eV above the valence-band top and 3.85 eV below the conduction-band bottom. (+3/+2) lies 2.94 eV above the valence-band top and 2.96 eV below the conduction-band bottom. (+2/+1) lies 3.55 eV above the valence-band top and 2.34 eV below the conduction-band bottom. (+1/−1) isn't settled: at a charge of 0, the search for a trapped electron found, as its lowest, one that has at most a quarter of its orbital on any one atom, and whose depth this method can't give. Such a carrier can still be a small polaron that one atom shares with its neighbours. By r²SCAN or r²SCAN+rVV10, with the self-interaction taken out, most that we examined had over two thirds of their orbital on seven atoms. Whatever that state's energy, the charges +1 and −1 cross 5.46 eV above the valence-band top and 0.43 eV below the conduction-band bottom, so the donor level is at least that deep. The charge of −1 may not be stable at all, since the state at a charge of 0 may lie lower.", "Counting from the valence-band top, the study from r²SCAN's energies, in HSE06's gap of 4.6 eV, has (+5/+4) at 1.12 eV; (+4/+3) at 1.66 eV; (+3/+2) at 2.36 eV; (+2/+1) at 2.37 eV; (+1/−1) unsettled at 4.29 eV. That puts (+5/+4) 3.51 eV, (+4/+3) 2.98 eV, (+3/+2) 2.27 eV and (+2/+1) 2.27 eV below HSE06's conduction-band bottom.", "At a charge of +3, with two unpaired electrons and 48% of the atoms' spin on one Au, it has 6 O at 2.07 to 2.24 Å, and one Ga atom has moved 2.9 Å away from it. At a charge of +4, with one unpaired electron and 68% of the atoms' spin on one Au and one O, it has 6 O at 1.98 to 2.26 Å, and one Ga atom has moved 3.0 Å away from it. At a charge of +2, with one unpaired electron and 57% of the atoms' spin on one Au, it has 5 O at 2.06 to 2.31 Å, and one Ga atom has moved 2.9 Å away from it. At a charge of +5, it has 6 O at 1.95 to 1.99 Å, and one Ga atom has moved 3.0 Å away from it. At a charge of +1, it has 4 O at 2.07 to 2.52 Å and 1 Ga at 2.26 Å.", "The defect's own relaxation in DD-RSH-CAM gained 0.14 eV at +5, 0.09 eV at +4, 0.07 eV at +3, 0.06 eV at +2, 0.14 eV at +1 and 0.12 eV at −1.", "At a charge of +3 the defect can capture an electron from the conduction-band bottom, which frees 2.96 eV. The atoms then move, by 3.6 amu^½ Å in mass-weighted distance, and give 1.41 eV to phonons, so the emission peaks at 1.55 eV. Of that relaxation, 0.42 eV is the correction for the cell's size, mostly for the ions' polarisation beyond it. The motion and its forces are only those within the cell. By the forces that set off that motion, the phonons' mean energy is 69 meV, and so the Huang–Rhys factor is 20. That makes the band 0.73 eV wide at half its height in the cold, and 0.79 eV at 300 K. The two states' parabolas cross 0.43 eV up, which is the classical barrier to capture without light. Any error in DD-RSH-CAM's gap passes into these energies. Stiff modes rule the phonons' mean energy, so the Huang–Rhys factor is a lower bound. This isn't the light of a transition within Au's own d or f shells, which wasn't calculated. This hybrid's light, as it's calculated here, wasn't checked against measurement.", "Where Au has a partly filled d or f shell, its levels are less sure, since its starting structures and spins come from semilocal functionals, and a hybrid too can misplace such a shell. At a charge of +5 the correction for the cell's size is 3.1 eV. It takes the charge as a point, and hasn't been tested here at so high a charge, so what rests on that state is less sure than usual.", "These further numbers aren't settled. A state at a charge of 0 isn't counted, since a carrier is held only weakly or loosely, and a distortion that wasn't calculated might trap it. If it is counted, then by DD-RSH-CAM's own states, at +5, +4, +3, +2, +1, 0 and −1, the metastable (+1/0) lies 0.24 eV below the conduction-band bottom, and the uncounted state at a charge of 0 misses being stable by 0.19 eV.", "In our tests on oxides of Zn, Cd or main-group metals, DD-RSH-CAM's gap was usually wider than the measured one, in nine of them by 0.7 eV on average. So this gap may be too wide, and levels may lie nearer one edge or both than is given.", "The search can miss holes that are trapped on separate anions, and the hybrid was given a further start for them only where its notes say so, on one choice of atoms. So a state with several holes may lie lower than any here, by some tenths of an eV or more, which would move or add levels on the valence band's side."]}, "run_times": ["HSE06 single point, with a search for lower states, in our DFT code, 2 runs (80 to 81 atoms): 212 to 648 s each on 8 vCPUs (AMD EPYC, Intel Xeon).", "HSE06 relaxation, with a search for lower states, in our DFT code, 9 runs (80 to 81 atoms): 111 to 1,704 s each on 8 vCPUs (AMD EPYC, Intel Xeon).", "HSE06 band edges of the host in our DFT code (10 atoms): 11 s on 16 vCPUs (AMD EPYC).", "HSE06 relaxation of the host's own cell in our DFT code (10 atoms): 19 s on 8 vCPUs (AMD EPYC).", "DD-RSH-CAM single point, with a search for lower states, in our DFT code, 2 runs (80 to 81 atoms): 341 to 1,263 s each on 8 vCPUs (AMD EPYC, Intel Xeon).", "DD-RSH-CAM relaxation, with a search for lower states, in our DFT code, 10 runs (80 to 81 atoms): 235 to 5,056 s each on 8 vCPUs (AMD EPYC, Intel Xeon).", "DD-RSH-CAM band edges of the host in our DFT code (10 atoms): 16 s on 16 vCPUs (AMD EPYC).", "DD-RSH-CAM relaxation of the host's own cell in our DFT code (10 atoms): 51 s on 8 vCPUs (AMD EPYC).", "DD-RSH-CAM band edges of the host in our DFT code (10 atoms): 34 s on 8 vCPUs (AMD EPYC).", "HSE06 single point of a reference in our DFT code (1 atoms): 15 s on 8 vCPUs (AMD EPYC).", "r²SCAN single point, with a search for lower states, in our DFT code, 7 runs (80 to 81 atoms): 33 to 273 s each on 8 vCPUs (AMD EPYC, Intel Xeon).", "r²SCAN single point of a reference in our DFT code (1 atoms): 7 s on 8 vCPUs (Intel Xeon).", "G₀W₀ of the host in our DFT code (10 atoms): 5 s on 16 vCPUs (AMD EPYC).", "G₀W₀ of a doped supercell in our DFT code, 2 runs (81 atoms): 55 to 70 s each on 16 vCPUs (AMD EPYC, Intel Xeon)."]}